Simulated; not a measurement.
{"formula": "ZnO", "space_group": "P6_3mc", "property": "a dopant's or impurity's charge states, levels and formation energy", "of": {"defect": "interstitial F"}, "series": ["Guests between the atoms in ZnO (P6_3mc)", "F between the atoms in different crystals"], "results": {"r²SCAN": {"method": {"name": "r²SCAN supercell at one k-point, searched from several starting structures in PBEsol, with more supplied afterwards, corrected for its size, and set against HSE06's band edges, with the energies of the states that are stable or nearly so from a larger supercell of 140 atoms", "program": "VASP 6.6.1 for the supercells and the alignment of the band edges, and our DFT code for the host's permittivities, gap in HSE06 and competing phases, with our own scripts for the search, the relaxations and the size correction", "known_error": "As it's run here, against 10 measured levels of interstitials (all in Si or Ge), this method was 0.08 eV off on average, or 7% of the gap (18% at worst), where guessing mid-gap is 27% off. Any that it didn't find in the gap (2) count as at its edge. That passed our mark. The tests of the method as it's run here weren't blind: the calculation, and our rules for which values count, were refined after results on those cases had been seen, though nothing was fitted to them. Formation energies were checked only for 8 interstitial 3d metals in Si, and were 0.43 eV (16%) from measured ones on average, and mostly too low.", "formation_energies": "They are VASP's, all raised by 0.01 eV, which is our DFT code's difference from it on single points at a charge of −1, each with its own elements. That is because VASP's PAW files here are lighter. At a charge of +1 the shifted energy still lies about 0.11 eV above our DFT code's."}, "values": {"host_band_gap_in_HSE06_eV": 2.54, "stable_charges": [1, -1], "further_charges_may_be_stable": true, "transition_levels": [{"charges": "+1/-1", "above_valence_band_eV": 1.0, "below_conduction_band_eV": 1.54}], "formation_energy_with_fermi_level_at_valence_band_top_eV": {"+1": 1.91, "-1": 3.9}, "formation_energy_with_fermi_level_in_mid_gap_eV": 2.63, "growth_for_these_energies": {"favours_the_defect": "most", "chemical_potentials_from_elements_at_0_K_eV": {"F": -2.81}, "in_equilibrium_with": ["O₂ gas at 1000 K and 1 bar", "solid ZnF₂ from the Materials Project"]}}, "bader_charges": {"method": "Bader's partition of r²SCAN's density in our DFT code, on VASP's structures and spins, in units of e. They are usually much smaller than formal charges.", "by_the_cell's_charge": {"+1": {"guest": -0.8, "nearest_neighbours": [{"element": "Zn", "count": 4, "mean_charge": 1.32, "in_the_perfect_crystal": 1.29}, {"element": "O", "count": 1, "mean_charge": -0.7, "in_the_perfect_crystal": -1.29}]}, "−1": {"guest": -0.81, "nearest_neighbours": [{"element": "Zn", "count": 3, "mean_charge": 1.33, "in_the_perfect_crystal": 1.29}, {"element": "O", "count": 3, "mean_charge": -1.28, "in_the_perfect_crystal": -1.29}]}}}, "second_code": {"method": "Our DFT code repeated the stable states in r²SCAN as single points on VASP's structures and spins, with its own PAW files and its own energies of the elements. It then searched each for a lower electronic state, with the spin free and the atoms held. The structures, the band edges, any change in a larger supercell and any hydrogen-like estimate are taken from the first calculation, so those aren't checked.", "levels_above_valence_band": {"(+1/−1)": {"VASP_eV": 1.0, "dft_eV": 1.05, "difference_as_percent_of_the_gap": 2.2}}, "formation_energy_from_the_elements_in_mid_gap": {"VASP_eV": -0.18, "dft_eV": -0.18, "difference_as_percent": 3.3}, "search_by_charge": {"+1": "It found no state more than 0.05 eV lower.", "−1": "It found no state more than 0.05 eV lower."}}}, "HSE06": {"method": {"name": "HSE06 supercell at one k-point, with the atoms relaxed from where r²SCAN left them after a search in PBEsol, and from the structures that were supplied afterwards, and corrected for its size, with r²SCAN's changes of energy in a larger supercell of 140 atoms", "program": "Our DFT code, after the semilocal runs in VASP 6.6.1, with our own scripts for the search, the relaxations and the size correction", "known_error": "As it's run here, against 9 measured levels of interstitials (all in Si or Ge), this method was 0.13 eV off on average, or 12% of the gap (28% at worst), where guessing mid-gap is 26% off. Any that it didn't find in the gap (2) count as at its edge. That missed our pass mark, since it lacked over a fifth of the levels. It gave no value for 1 more. The tests of the method as it's run here weren't blind: the calculation, and our rules for which values count, were refined after results on those cases had been seen, though nothing was fitted to them."}, "values": {"host_band_gap_eV": 2.54, "stable_charges": [1, -1], "transition_levels": [{"charges": "+1/-1", "above_valence_band_eV": 1.2, "below_conduction_band_eV": 1.34}], "further_charges_may_be_stable": true}}, "DD-RSH-CAM": {"method": {"name": "DD-RSH-CAM supercell at one k-point, with the atoms relaxed from where r²SCAN left them after a search in PBEsol, and from the structures that were supplied afterwards, and corrected for its size, with r²SCAN's changes of energy in a larger supercell of 140 atoms", "program": "Our DFT code, after the semilocal runs in VASP 6.6.1, with our own scripts for the search, the relaxations and the size correction", "known_error": "As it's run here, against 9 measured levels of interstitials (all in Si or Ge), this method was 0.23 eV off on average, or 20% of the gap (54% at worst), and mostly too high, where guessing mid-gap is 26% off. Any that it didn't find in the gap (2) count as at its edge. That missed our pass mark, since it lacked over a fifth of the levels. It gave no value for 1 more. The tests of the method as it's run here weren't blind: the calculation, and our rules for which values count, were refined after results on those cases had been seen, though nothing was fitted to them."}, "values": {"host_band_gap_eV": 3.94, "stable_charges": [1, -1], "transition_levels": [{"charges": "+1/-1", "above_valence_band_eV": 2.28, "below_conduction_band_eV": 1.66}], "further_charges_may_be_stable": true}}}, "agreement": "The functionals r²SCAN, HSE06 and DD-RSH-CAM agree that this defect can turn positive (a donor level) or negative (an acceptor level), and that it is stable at a charge of +1 and −1. A level counts here however deep it is, and needn't dope the crystal. Further charges may be stable in each. The one level that can be compared is (+1/−1): r²SCAN, HSE06 and DD-RSH-CAM put it 39%, 47% and 58% of the way up their gaps, and differ by 19% of the gap. These results aren't independent: they share the structures that were supplied, the hybrids otherwise start from r²SCAN's structures and spins, or from each other's, and try no other charge, and r²SCAN takes HSE06's band edges.", "formation_energy_from_the_elements_in_mid_gap": {"about": "The guest comes from its element at 0 K, and any atom that it replaces returns to its own, so no compound limits their chemical potentials. The Fermi level is in the middle of HSE06's gap, and each method has its own lowest charge there. The elements have r²SCAN's structures and magnetic orders in each method, but for weak moments and moves worth under 0.05 eV, and any change that r²SCAN found in a larger supercell is added in each. Unless it's noted otherwise, the r²SCAN and rev-vdW-DF2 values are VASP's, shifted by our DFT code's difference from it on single points in r²SCAN. The HSE06 value comes from the same code and supercells as its levels, with no dispersion forces. The rev-vdW-DF2 value comes from single points in VASP on r²SCAN's structures and spins, at each charge within 0.5 eV of the lowest in r²SCAN. HSE06's and rev-vdW-DF2's formation energies haven't been checked against measurements.", "r²SCAN": {"program": "VASP, shifted towards our DFT code", "charge": -1, "energy_eV": -0.18}, "HSE06": {"program": "our DFT code", "charge": -1, "energy_eV": 0.22, "by_charge_with_fermi_level_at_valence_band_top_eV": {"+1": -0.91, "−1": 1.5}}, "rev-vdW-DF2": {"program": "VASP, shifted towards our DFT code", "charge": -1, "energy_eV": 0.08}, "agreement": {"on_the_sign": "they disagree", "spread_eV": 0.4, "spread_as_percent_of_the_mean_size": 250}}, "explaining_quantities": {"about": "These are for the first supercell, and the charges that came out stable, except those whose energy is only an estimate. Each functional relaxes from the last one's structure, and stops once it's predicted to gain under 8 meV more (16 in r²SCAN, after its first step), so distances may be a few hundredths of an Å off its own minimum, or still the last one's. One k-point can split bonds that should be equal, by as much as 6% for a soft centre in a narrow gap, and so a splitting of that size doesn't show a real distortion. A guest's move off its site may be false too. Orbitals are Kohn–Sham ones at the supercell's one k-point, which misses the band edges, and count from that functional's own valence-band top with no correction for the cell's charge, so they aren't transition levels. The nearest atoms needn't all be bonded.", "host_band_edges_on_r²SCAN's_structure_with_the_mean_potentials_aligned": {"r²SCAN": {"valence_band_top_eV": 0.0, "conduction_band_bottom_eV": 1.23}, "HSE06": {"valence_band_top_eV": -0.91, "conduction_band_bottom_eV": 1.63}}, "host_static_permittivity_in_r²SCAN_principal_values": [8.8, 8.8, 9.7], "r²SCAN": {"moments_and_shares": "within VASP's atomic spheres", "by_charge": {"+1": {"no_atom_moved_in_this_functional": true, "nearest_atoms_Å": {"Zn": [2.12, 2.14, 2.15, 2.19], "O": [2.58]}, "largest_move_of_a_host_atom_Å": 2.37, "the_cell's_moment_μB": 0, "highest_filled_orbital": {"eV": 0.0, "percent_on_the_guest": 0}, "lowest_empty_orbital": {"eV": 2.11, "percent_on_the_guest": 1}}, "-1": {"no_atom_moved_in_this_functional": true, "nearest_atoms_Å": {"Zn": [2.02, 2.03, 2.03, 2.5, 2.5, 2.51], "O": [2.36, 2.36, 2.37, 2.49, 2.5, 2.51]}, "largest_move_of_a_host_atom_Å": 0.18, "the_cell's_moment_μB": 0, "highest_filled_orbital": {"eV": 0.01, "percent_on_the_guest": 0}, "lowest_empty_orbital": {"eV": 2.27, "percent_on_the_guest": 0}}}}, "HSE06": {"moments_and_shares": "Hirshfeld's and Voronoi's, in our DFT code", "by_charge": {"+1": {"nearest_atoms_Å": {"Zn": [2.12, 2.14, 2.15, 2.19], "O": [2.58]}, "largest_move_of_a_host_atom_Å": 2.38, "the_cell's_moment_μB": 0, "highest_filled_orbital": {"eV": 0.04, "percent_on_the_guest": 0}, "lowest_empty_orbital": {"eV": 3.41, "percent_on_the_guest": 1}}, "-1": {"nearest_atoms_Å": {"Zn": [2.01, 2.02, 2.02, 2.5, 2.51, 2.51], "O": [2.37, 2.37, 2.37, 2.51, 2.51, 2.51]}, "largest_move_of_a_host_atom_Å": 0.18, "the_cell's_moment_μB": 0, "highest_filled_orbital": {"eV": -0.02, "percent_on_the_guest": 0}, "lowest_empty_orbital": {"eV": 3.54, "percent_on_the_guest": 0}}}}, "DD-RSH-CAM": {"moments_and_shares": "Hirshfeld's and Voronoi's, in our DFT code", "by_charge": {"+1": {"nearest_atoms_Å": {"Zn": [2.11, 2.13, 2.14, 2.17], "O": [2.58]}, "largest_move_of_a_host_atom_Å": 2.38, "the_cell's_moment_μB": 0, "highest_filled_orbital": {"eV": 0.15, "percent_on_the_guest": 0}, "lowest_empty_orbital": {"eV": 4.81, "percent_on_the_guest": 2}}, "-1": {"nearest_atoms_Å": {"Zn": [1.99, 2.0, 2.0], "O": [2.36, 2.36, 2.36]}, "largest_move_of_a_host_atom_Å": 0.18, "the_cell's_moment_μB": 0, "highest_filled_orbital": {"eV": -0.03, "percent_on_the_guest": 0}, "lowest_empty_orbital": {"eV": 4.96, "percent_on_the_guest": 0}}}}}, "structure": {"host": {"relaxed_in": "r²SCAN", "relaxed_by": "our DFT code", "cell": {"a": 3.235, "c": 5.212}, "sites": [["Zn", "2b", "1/3", "2/3", 0], ["O", "2b", "1/3", "2/3", 0.3796]], "starting_structure": "a measured one from the Crystallography Open Database"}, "defect_in_r²SCAN": {"supercell_vectors_Å": [[9.706, 0.0, 0.0], [4.853, 8.406, 0.0], [0.0, 0.0, 10.423]], "the_16_nearest_atoms_from_the_guest_by_charge_Å": {"+1": [["Zn", -0.01, -0.14, -2.12], ["Zn", -1.75, 0.89, 0.85], ["Zn", 1.76, 0.9, 0.86], ["Zn", 0.0, -2.14, 0.48], ["O", 0.07, -1.33, 2.2], ["O", 1.62, 0.8, -2.46], ["O", -1.65, 0.8, -2.46], ["O", -1.6, 2.67, 0.15], ["O", 1.6, 2.68, 0.15], ["O", -0.01, -2.03, -2.48], ["O", 3.22, -0.13, 0.15], ["O", -3.23, -0.13, 0.15], ["O", 1.66, 0.89, 2.78], ["O", -1.67, 0.87, 2.78], ["O", -1.66, -2.95, 0.08], ["O", 1.66, -2.96, 0.06]], "-1": [["Zn", 1.59, 0.92, -0.84], ["Zn", -0.02, -1.86, -0.82], ["Zn", -1.62, 0.92, -0.83], ["O", 0.0, -2.0, 1.25], ["O", -1.74, 1.01, 1.25], ["O", 1.74, 1.02, 1.24], ["O", 1.67, -0.98, -1.57], ["Zn", 1.57, -0.9, 1.72], ["Zn", -1.58, -0.9, 1.72], ["O", -0.02, 1.95, -1.56], ["Zn", 0.0, 1.83, 1.72], ["O", -1.71, -0.98, -1.56], ["Zn", 3.22, -1.87, -0.84], ["Zn", -0.02, 3.73, -0.84], ["Zn", -3.26, -1.88, -0.84], ["O", 3.23, -1.85, 1.14]]}}}, "notes": {"on all the methods": ["Charges from +1 to −1 were calculated, in a supercell of 72 atoms whose images lie 9.7 Å apart. There, at one mean-value k-point, away from Γ, VASP relaxed 35 defect structures with PBEsol, and then, with r²SCAN, the best at each charge that the defect held. A relaxation stops, often at its first step in the second functional, once it is predicted to gain under 4 meV more in the first or 8 meV in the second (16 after its first step), and that gain is counted. One that runs out of steps may have up to 50 meV left. The size correction (after Kumagai and Oba) uses a static permittivity of 8.8 to 9.7 by axis. Of the structures in PBEsol, 24 began from random places, at charges of +1 and −1, and six of these came to no usable end. Where PBEsol left other forms near the best there, the lowest few were relaxed in r²SCAN too. Last, two in PBEsol began from the best structure of a nearby charge. That stage found no clearly lower state that is counted. After all that, two more structures were supplied, since other runs of ours suggested a lower state or a further stable charge. At +1 and 0 there were two that we had reached by relaxations, at this charge or others, from a starting structure with the guest in a host atom's place and that atom beside it. Each was relaxed in r²SCAN in the first supercell and, if it was sound there, in the larger one, which decides. That lowered r²SCAN's own state by 1.44 eV at +1. At 0 it came to no usable end in r²SCAN. Each form that we had reached so was also tried in PBEsol at any nearby charge where it seemed promising, and only the best were supplied.", "But for what was supplied, only its likeliest places and some random ones were calculated, so a lower one may have been missed.", "A guest that takes a host atom's site, and leaves that atom between the others, can count as this defect too, but the search often misses such forms. The values aren't compared with those of the two as separate defects, which may cost less.", "At a charge of +1 it has in effect taken one O's site in the first supercell, so the atom without a site is the host's.", "Only the nearest neighbours are listed, so longer bonds may be left out.", "Every value leaves out spin–orbit coupling, which in r²SCAN narrows the host's gap by 0.02 eV (2%).", "The host was relaxed with its symmetry kept. On a coarser k-mesh that both codes took, VASP's gap with the supercell's PAW files differs from our DFT code's in HSE06 by −0.058 eV (−2.3%), and in DD-RSH-CAM by −0.083 eV (−2.1%). The conduction-band bottom is set by our DFT code's gap, so depths below it from VASP's cells would change by as much against VASP's own.", "DD-RSH-CAM's share of exact exchange comes from the electronic permittivity in r²SCAN, and wasn't made self-consistent. Fitted to the screening in the random-phase approximation on r²SCAN's bands, its inverse range is 1.40 Å⁻¹.", "The search can still miss a lower structure. In 91 settled defects of a random sample, twelve further random starting structures at each charge that they held lowered the least energy at some Fermi level by over 0.1 eV in 11, in r²SCAN's first supercell. The median of those falls was 0.4 eV (17% of the gap), and the largest 1.9 eV. Counting unstable charges too, 27 of 424 states fell by over 0.1 eV. This record's values include no such further random structures.", "To scale any error here, 0.1 eV is 3.9% of this crystal's gap in HSE06. The tests and other runs of ours that the methods' notes cite mostly used earlier builds of the programs."], "on r²SCAN": ["Aligned by the mean electrostatic potential, HSE06's valence-band top lies 0.92 eV below r²SCAN's, and its conduction-band bottom 0.40 eV above r²SCAN's, whose gap is 1.23 eV with the supercell's settings. Unless it is said below, a deep level stays put while those edges move, so its depth changes by that edge's shift.", "With r²SCAN, VASP also relaxed the states that are stable or nearly so in a larger supercell, of 140 atoms whose images lie 12.4 Å apart, and corrected them likewise. That changed their energies by −0.06 eV at +1, −0.02 eV at 0 with the hole trapped and −0.08 eV at −1. The results include those changes, while the structures and the relaxation that follows a capture are the first cell's. Any other charge takes the change of the nearest one that was repeated without a trapped carrier. Counting from the valence-band top, the first cell alone gave (+1/−1) at 1.01 eV.", "The level (+1/−1) takes more than one electron at once, but there the charge 0 lies 0.09 eV higher with its hole self-trapped (and its self-interaction taken out), so near that a negative U isn't shown.", "At a charge of −1, it has 3 Zn at 2.03 Å and 3 O at 2.36 Å. At a charge of +1, it has 4 Zn at 2.12 to 2.19 Å and 1 O at 2.58 Å, and one O atom has moved 2.4 Å away from it, and two O have formed a bond of 1.47 Å.", "From its element at 0 K, whatever else that would form, it costs 2.81 eV less.", "The following capture's numbers are only for information, and aren't settled, since one of its two states is never stable. At a charge of 0 the defect can capture an electron from the conduction-band bottom, which frees 1.63 eV. The atoms then move, by 7.5 amu^½ Å in mass-weighted distance, and give 1.00 eV to phonons, so the emission peaks at 0.64 eV. Of that relaxation, 0.18 eV is the correction for the cell's size, mostly for the ions' polarisation beyond it. The motion and its forces are only those within the cell. Any error in HSE06's gap passes into these energies. So this capture's relaxation probably includes a step from one well to another, which one pair of parabolas doesn't describe, and no phonon energy, Huang–Rhys factor, barrier or width is given. This capture is at the level (0/−1), 0.91 eV above the valence-band top and 1.63 eV below the conduction-band bottom. That isn't among the levels above, since the state at a charge of 0 misses being stable by 0.09 eV where it comes nearest. In that state the hole traps itself. 51% of its orbital is on one O, with 11% on another O, 10% on one F and 8% on one Zn nearby. The first O's 4 bonds to Zn, of 1.90 to 2.09 Å, lengthen by between 0.01 and 1.36 Å. The O moves 0.91 Å relative to those neighbours.", "With the Fermi level at the valence-band top, the formation energy is 2.99 eV at a charge of 0. By these runs that charge is never stable.", "F₂ and O₂ are taken as no richer than at 1000 K and 1 bar, and all else is at 0 K.", "HSE06 often makes so wide a gap too narrow, by a few tenths of an eV or, in the widest, by over 2 eV, so levels may lie further from one edge or both than is given, and one just inside the true gap may be missed. The edges' error also passes into the formation energies of charged states, and of those with a shallow or localised carrier.", "The chemical potentials rest on energies at 0 K in r²SCAN, by our DFT code, of the elements, the host and any competing phases, each relaxed within its symmetry and searched for lower magnetic states in small cells. Those phases were picked from lists of known and predicted crystals by earlier calculations and learned potentials' estimates, so one may have been missed. Unmeasured cells that seem to be only the host with a little of the guest weren't counted.", "Between the charges +1 and −1 this F's Bader charge changes by only 0.01 e, so the carriers that make that difference probably lie mostly on the host's atoms."], "on HSE06": ["Our DFT code then relaxed the perfect cell and five of the defect's structures in HSE06, on the same lattice. The perfect cell's atoms moved by up to 0.01 Å, which gained 0.00 eV, and the defect's structures were given the same moves beforehand. The valence-band top and the gap of 2.54 eV are HSE06's by our DFT code for the crystal's own cell, whose atoms were relaxed likewise, but on a k-mesh and with its symmetry kept. That hardly changed the gap.", "At each structure's end our DFT code searched for a lower electronic state, with the net spin free. The atoms were held in that search, so it can miss a state that is lower only once they have moved. For the states that count it found none more than 0.03 eV lower.", "Last, this hybrid relaxed the defect straight from each supplied structure. At +1 that gave the state that counts, whose gain on relaxing is from there. At 0 that came to no usable end.", "With r²SCAN, VASP also relaxed the states that are stable or nearly so in a larger supercell, of 140 atoms whose images lie 12.4 Å apart, and corrected them likewise. That changed their energies by −0.06 eV at +1, −0.02 eV at 0 and −0.08 eV at −1. HSE06 wasn't run in that cell, and its energies at those charges are given the same changes. Any other charge takes the change of the nearest one that was repeated without a trapped carrier. Where its own hole is spread and not trapped, that state takes the change of the one without it.", "As the Fermi level rises through the gap, the defect's charge goes from +1 to −1. (+1/−1) lies 1.20 eV above the valence-band top and 1.34 eV below the conduction-band bottom. It takes more than one electron at once (negative U), and there the charge 0 lies 0.33 eV higher.", "Counting from the valence-band top, the study from r²SCAN's energies, in the same gap, has (+1/−1) at 1.00 eV.", "At a charge of −1, it has 3 Zn at 2.01 Å and 3 O at 2.37 Å. At a charge of +1, it has 4 Zn at 2.12 to 2.19 Å and 1 O at 2.58 Å, and one O atom has moved 2.4 Å away from it, and two O have formed a bond of 1.45 Å.", "The defect's own relaxation in HSE06 gained 0.03 eV at +1, 0.08 eV at 0 and 0.01 eV at −1.", "The following capture's numbers are only for information, and aren't settled, since one of its two states isn't counted as stable. At a charge of 0 the defect can capture an electron from the conduction-band bottom, which frees 1.67 eV. The atoms then move, by 7.5 amu^½ Å in mass-weighted distance, and give 1.57 eV to phonons, so the emission peaks at 0.11 eV. Of that relaxation, 0.22 eV is the correction for the cell's size, mostly for the ions' polarisation beyond it. The motion and its forces are only those within the cell. Any error in HSE06's gap passes into these energies. So this capture's relaxation probably includes a step from one well to another, which one pair of parabolas doesn't describe, and no phonon energy, Huang–Rhys factor, barrier or width is given. This capture is at the level (0/−1), 0.87 eV above the valence-band top and 1.67 eV below the conduction-band bottom. That isn't among the levels above, since the state at a charge of 0 misses being stable by 0.33 eV where it comes nearest. In that state, with one unpaired electron and 68% of the atoms' spin on one O, it has 3 Zn at 1.95 to 2.27 Å and 1 O at 2.12 Å, and one O atom has moved 0.9 Å away from it.", "HSE06 often makes so wide a gap too narrow, by a few tenths of an eV or, in the widest, by over 2 eV, so levels may lie further from one edge or both than is given, and one just inside the true gap may be missed.", "The search didn't go past a charge of +1, at which two O are bonded to each other. Such a state can often take a further hole, so a higher charge may be stable."], "on DD-RSH-CAM": ["Our DFT code then relaxed the perfect cell and five of the defect's structures in DD-RSH-CAM, on the same lattice. The perfect cell's atoms moved by up to 0.01 Å, which gained 0.01 eV, and the defect's structures were given the same moves beforehand. The valence-band top and the gap of 3.94 eV are DD-RSH-CAM's by our DFT code for the crystal's own cell, whose atoms were relaxed likewise, but on a k-mesh and with its symmetry kept. That hardly changed the gap. DD-RSH-CAM's share of exact exchange falls from 100% at short range to 23% at long range, which is the inverse of the crystal's electronic permittivity, and is half way between at 0.3 Å.", "At each structure's end our DFT code searched for a lower electronic state, with the net spin free. The atoms were held in that search, so it can miss a state that is lower only once they have moved. For the states that count it found none more than 0.03 eV lower.", "Last, this hybrid relaxed the defect straight from each supplied structure. At +1 that gave the state that counts, whose gain on relaxing is from there. At 0 that came to no usable end.", "With r²SCAN, VASP also relaxed the states that are stable or nearly so in a larger supercell, of 140 atoms whose images lie 12.4 Å apart, and corrected them likewise. That changed their energies by −0.06 eV at +1, −0.02 eV at 0 and −0.08 eV at −1. DD-RSH-CAM wasn't run in that cell, and its energies at those charges are given the same changes. Any other charge takes the change of the nearest one that was repeated without a trapped carrier. Where its own hole is spread and not trapped, that state takes the change of the one without it.", "As the Fermi level rises through the gap, the defect's charge goes from +1 to −1. (+1/−1) lies 2.28 eV above the valence-band top and 1.66 eV below the conduction-band bottom. It takes more than one electron at once (negative U), and there the charge 0 lies 0.20 eV higher.", "Counting from the valence-band top, the study from r²SCAN's energies, in HSE06's gap of 2.5 eV, has (+1/−1) at 1.00 eV. That puts (+1/−1) 1.54 eV below HSE06's conduction-band bottom.", "At a charge of −1, it has 3 Zn at 2.00 Å and 3 O at 2.36 Å. At a charge of +1, it has 4 Zn at 2.11 to 2.17 Å and 1 O at 2.58 Å, and one O atom has moved 2.4 Å away from it, and two O have formed a bond of 1.42 Å.", "The defect's own relaxation in DD-RSH-CAM gained 0.07 eV at +1, 0.19 eV at 0 and 0.03 eV at −1.", "The following capture's numbers are only for information, and aren't settled, since one of its two states isn't counted as stable. At a charge of 0 the defect can capture an electron from the conduction-band bottom, which frees 1.86 eV. The atoms then move, by 7.4 amu^½ Å in mass-weighted distance, and give 1.86 eV to phonons, which is more than that, so it gives off no light. Of that relaxation, 0.24 eV is the correction for the cell's size, mostly for the ions' polarisation beyond it. The motion and its forces are only those within the cell. By the forces that set off that motion, the phonons' mean energy is 48 meV, and so the Huang–Rhys factor is 39. The two states' parabolas cross 0.00 eV up, which is the classical barrier to capture without light. Any error in DD-RSH-CAM's gap passes into these energies. This capture is at the level (0/−1), 2.08 eV above the valence-band top and 1.86 eV below the conduction-band bottom. That isn't among the levels above, since the state at a charge of 0 misses being stable by 0.20 eV where it comes nearest. In that state, with one unpaired electron and 78% of the atoms' spin on one O, it has 3 Zn at 1.93 to 2.27 Å and 1 O at 2.10 Å, and one O atom has moved 0.9 Å away from it.", "In our tests on oxides of Zn, Cd or main-group metals, DD-RSH-CAM's gap was usually wider than the measured one, in nine of them by 0.7 eV on average. So this gap may be too wide, and levels may lie nearer one edge or both than is given.", "The search didn't go past a charge of +1, at which two O are bonded to each other. Such a state can often take a further hole, so a higher charge may be stable."]}, "run_times": ["HSE06 single point, with a search for lower states, in our DFT code (72 atoms): 211 s on 8 vCPUs (AMD EPYC).", "HSE06 relaxation, with a search for lower states, in our DFT code (72 atoms): 136 s on 8 vCPUs (AMD EPYC).", "HSE06 band edges of the host in our DFT code (4 atoms): 7 s on 16 vCPUs (AMD EPYC).", "HSE06 relaxation of the host's own cell in our DFT code (4 atoms): 24 s on 8 vCPUs (Intel Xeon).", "HSE06 band edges of the host in our DFT code (4 atoms): 31 s on 8 vCPUs (Intel Xeon).", "HSE06 relaxation, with a search for lower states, in our DFT code, 5 runs (73 atoms): 14 to 21 s each on one H100.", "DD-RSH-CAM single point, with a search for lower states, in our DFT code (72 atoms): 329 s on 8 vCPUs (AMD EPYC).", "DD-RSH-CAM relaxation, with a search for lower states, in our DFT code (72 atoms): 205 s on 8 vCPUs (AMD EPYC).", "DD-RSH-CAM band edges of the host in our DFT code (4 atoms): 9 s on 16 vCPUs (AMD EPYC).", "DD-RSH-CAM relaxation of the host's own cell in our DFT code (4 atoms): 46 s on 8 vCPUs (Intel Xeon).", "DD-RSH-CAM band edges of the host in our DFT code (4 atoms): 44 s on 8 vCPUs (Intel Xeon).", "DD-RSH-CAM relaxation, with a search for lower states, in our DFT code, 5 runs (73 atoms): 21 to 45 s each on one H100.", "HSE06 single point, with a search for lower states, in our DFT code (73 atoms): 13 s on one H100.", "DD-RSH-CAM single point, with a search for lower states, in our DFT code (73 atoms): 12 s on one H200.", "HSE06 single point of a reference in our DFT code (2 atoms): 5 s on 8 vCPUs (AMD EPYC).", "r²SCAN single point, with a search for lower states, in our DFT code, 3 runs (72 to 73 atoms): 57 to 75 s each on 8 vCPUs (AMD EPYC, AMD EPYC 9755).", "r²SCAN single point of a reference in our DFT code (2 atoms): 5 s on 8 vCPUs (AMD EPYC)."]}